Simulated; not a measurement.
{"formula": "Bi2CuS3", "space_group": "P-1", "property": "Bader charges", "method": {"name": "r²SCAN+rVV10, with Bader's analysis of the density", "program": "our DFT code", "known_error": "In our tests on over 100 crystals, our DFT code's and VASP's mean charges of an element differed by 0.01 e in the median, and by about 0.3 e at most, in perchlorates, where our DFT code's match a calculation with all the electrons."}, "notes": ["Sites are numbered by element in the order of the structure's list, and are given only where an element's atoms differ by 0.05 e or more.", "A Bader charge is not an oxidation state: in a salt it's usually smaller, and in an alloy it also counts how the atoms share the space.", "Our own script averages the atoms' charges, and gives any maximum of the density on a bond between two like atoms of a non-metal or metalloid to those atoms.", "The values leave out spin–orbit coupling.", "The remaining notes are on the crystal's structure and ground state.", "The ground state's band edges weren't searched for again with spin–orbit coupling, so its gap with that may be too wide. The ground state's two gaps alone don't show whether spin–orbit coupling has inverted the bands.", "r²SCAN+rVV10 puts Cu's and Ag's filled d levels too high, so such a compound's gap is typically 0.6 to 1.1 eV too narrow, and can close."], "structure": {"cell": {"a": 6.75, "b": 7.409, "c": 13.277, "alpha": 91.19, "beta": 85.68, "gamma": 63.19}, "sites": [["Bi", "2i", 0.0912, 0.215, 0.4233], ["Bi", "2i", 0.0567, 0.0388, 0.8323], ["Bi", "2i", 0.2996, 0.4082, 0.9242], ["Bi", "2i", 0.3502, 0.4212, 0.3163], ["Cu", "2i", 0.2426, 0.2022, 0.6138], ["Cu", "2i", 0.3379, 0.124, 0.1438], ["S", "2i", 0.0697, 0.2322, 0.0256], ["S", "2i", 0.0673, 0.371, 0.7692], ["S", "2i", 0.2623, 0.8968, 0.6411], ["S", "2i", 0.2791, 0.4448, 0.534], ["S", "2i", 0.3376, 0.8754, 0.2311], ["S", "2i", 0.4858, 0.6912, 0.8912]], "relaxed_in": "r²SCAN+rVV10", "starting_structure": "a calculated one from the Alexandria database"}, "values": {"mean_charges_e": {"Bi": 1.12, "Cu": 0.46, "S": -0.9}, "charges_of_unlike_sites_e": {"Bi1": 0.83, "Bi2": 1.33, "Bi3": 1.35, "Bi4": 0.97, "S1": -0.94, "S2": -0.9, "S3": -0.88, "S4": -0.79, "S5": -0.91, "S6": -0.96}, "mean_basin_volumes_Å3": {"Bi": 25.8, "Cu": 15.7, "S": 26.7}}, "ground_state": {"method": "r²SCAN+rVV10", "program": "our DFT code", "energy_above_hull_meV_per_atom": 127, "magnetic_order": "none"}, "run_times": {"this_property": ["Our DFT code, r²SCAN+rVV10 single point with Bader charges (24 atoms, 80 k-points): 44 s on 16 vCPUs (AMD EPYC)."]}}